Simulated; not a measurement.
{"compound": "Ti(dme)Cl4", "formula": "C4H10Cl4O2Ti", "g_per_mol": 279.8, "ligands_with_charges_guessed_from_their_bond_lengths": {"dme": "COCCOC, bound by 2 O", "Cl": "[Cl-], bound by 1 Cl"}, "crystal": "The start is a measured structure (at 150 K, Batsanov et al., 1999, doi:10.1107/S0108270199098571; COD 2009183). As it's used here, it's in I-42d and is made of molecules, with 4 C4H10Cl4O2Ti in a primitive cell.", "method": "Plane-wave PAW DFT in VASP 6.6.1, at 520 eV, without spin–orbit coupling. rev-vdW-DF2 relaxed the crystal, with its cell and in its starting symmetry unless a mode at Γ proved clearly unstable, and the free molecule. r²SCAN-D4, r²SCAN+rVV10 and, in all but the dearest crystals, PBE0-D4 are single points on those structures. The compound is taken to stay this crystal and to evaporate whole: melting, other crystal forms, the loss of a ligand and decomposition weren't calculated, so a value doesn't show that it can be sublimed. Each molecule is in a cube that keeps it over 9 Å from its images, with a dipole correction. The crystal's k-mesh is 2×2×2 for its energies, in a primitive cell of 9.4×9.4×13.5 Å. PBE0's exact exchange is cut off at 7 Å in both phases. No larger or smaller molecule was tried in the vapour. Its vibrations weren't calculated, so it has no vapour pressure, and the crystal's stability is untested.", "known_errors": ["In a check against measurements, rev-vdW-DF2 met our marks for enthalpies and temperatures, but missed our mark for changes between like compounds. They're mostly halides, carbonyls, cyclopentadienyls and β-diketonates, with no amide or alkoxide. Some vibrations, single points and gases' shapes were redone after its first scores.", "On 69 measured crystals the enthalpy's mean error was 13% in rev-vdW-DF2, 13% in r²SCAN-D4, 19% in r²SCAN+rVV10 and 11% in PBE0-D4, with biases of +8%, +3%, +17% and +3%. Part of that is the measurements', as two of one compound differ by 13% on average, in the 39 that have several. In rev-vdW-DF2 the change between 92 like pairs was off by 14 kJ/mol (81% of its mean size), with the right sign in 40 of the 53 changes of 10 kJ/mol or more.", "On 29, the kelvins at which a measured pressure is reached were off by 8%, 12%, 8% and 12%, in that order of methods, and the pressures by a mean 1.0, 1.6, 1.0 and 1.7 powers of ten. For the 16 metal-organics, hypothetical packings included, log10 of the calculated pressure over the measured one averaged +1.2, +1.9, +0.1 and +2.4, and 9 M(acac)3's entropies of sublimation were 12 to 20% too high, which r²SCAN+rVV10's high enthalpies offset.", "Hypothetical packings were off by 24% in 25 enthalpies and 15% in 6 temperatures, in rev-vdW-DF2. The worst temperature, ZrBr4's, was off by -44%.", "A second DFT program, our DFT code, repeated 44 early crystals' static energies on the same structures. It differed by a mean 1.5% in r²SCAN+rVV10, but was always lower in rev-vdW-DF2: by 4 to 7% for compounds with carbon, and by up to 18% for halides.", "In small crystals, 680 eV (six tested) or finer grids (five) moved the static energies by 0.6% at most. Another 3 Å on the least vacuum and the mesh's least repeat (eleven) moved them by up to 0.3%, or 2% in SbI3. A larger cell for the vibrations moved six crystals' entropies by up to 1.6%, and their lowest optical modes by up to 7%, but in 39 whose first cell had forces of over 0.04 eV/Å it moved the entropy by up to 6%, and in 17 of those a low mode by 10 to 58%. ", "For a random 30 early molecules of over 35 atoms, a longer search of the gas's shapes, from another seed, gained at most 0.6 kJ/mol (0.3% of the static energy). "], "spin": {"net_unpaired_electrons": "0", "about": "No other spin of the crystal's own molecule was calculated."}, "sublimation": [{"change": "Ti(dme)Cl4, crystal → Ti(dme)Cl4, gas", "static_energy_kJ_per_mol": {"rev-vdW-DF2": 120.3, "r²SCAN-D4": 109.2, "r²SCAN+rVV10": 124.5, "PBE0-D4": 108.7, "range": "15.8 kJ/mol, 14% of their mean size"}, "enthalpy_at_298_K_kJ_per_mol_guessed_as_2RT_less": {"rev-vdW-DF2": 115.4, "r²SCAN-D4": 104.3, "r²SCAN+rVV10": 119.5, "PBE0-D4": 103.7, "range": "15.8 kJ/mol, 14% of their mean size"}}], "parts_of_the_first_static_energy_kJ_per_mol": {"parting_the_rigid_molecules_in_rev-vdW-DF2": 128.6, "their_relaxing_in_the_gas_in_rev-vdW-DF2": -8.2, "the_D4_term_of_r²SCAN-D4": 46.8, "the_D4_term_of_PBE0-D4": 82.7}, "in_rev-vdW-DF2": {"mean_bonds_Å": {"measured": {"Ti–Cl": 2.264, "Ti–O": 2.171}, "relaxed_crystal": {"Ti–Cl": 2.274, "Ti–O": 2.195}, "gas": {"Ti–Cl": 2.257, "Ti–O": 2.286}}, "crystal": {"density_g_per_cm3": 1.78, "short_contacts_between_molecules_Å": {"Cl···H": 2.73, "Cl···Cl": 3.46, "Cl···C": 3.55}, "space_group": "I-42d", "hall_symbol": "I -4 2bw", "cell_Å_and_degrees": [9.448, 9.448, 23.394, 90.0, 90.0, 90.0], "fractional_sites": "Ti 0.5000 0.5000 0.2470; Cl 0.4064 0.2763 0.2354; Cl 0.8323 0.0679 0.8089; O 0.3706 0.5571 0.1726; C 0.2169 0.5646 0.1744; C 0.4209 0.4938 0.1196; H 0.1727 0.4576 0.1805; H 0.1796 0.6095 0.1337; H 0.1892 0.6346 0.2100; H 0.3756 0.5521 0.0831; H 0.3856 0.3826 0.1180"}, "gas": {"Ti(dme)Cl4": {"search": "The learned potential OrbMol-v2 relaxed 16 shaken starts, with any groups turned, and no other isomer tried. DFT relaxed the shape that it has in the crystal's start, and the potential's lowest. They ended within 0.3 kJ/mol.", "ligand_atoms_at_bonding_distance": "Ti has 4 Cl and 2 O", "dipole_D": 7.24, "structure_Å": "Ti -0.101 0.414 -0.165; Cl 1.108 1.019 1.689; Cl -1.870 1.688 0.252; Cl -1.138 -0.896 -1.737; Cl 1.051 1.667 -1.590; O -0.826 -1.222 1.257; O 1.436 -1.275 -0.261; C -1.605 -0.884 2.429; C 2.190 -1.514 -1.472; C 0.215 -2.169 1.573; C 0.926 -2.506 0.292; H -2.426 -0.246 2.090; H -0.977 -0.343 3.155; H -1.995 -1.814 2.869; H 2.621 -0.554 -1.771; H 1.523 -1.894 -2.263; H 2.985 -2.242 -1.251; H -0.244 -3.077 2.000; H 0.904 -1.716 2.308; H 1.772 -3.184 0.498; H 0.241 -2.973 -0.437"}}}, "run_times": ["r²SCAN single point on a molecule, to choose its spin, in VASP (21 atoms): 82 s on 16 vCPUs (AMD EPYC).", "rev-vdW-DF2 relaxation of a crystal and its cell in VASP (84 atoms): 1,033 s on 16 vCPUs (Intel Xeon).", "single points on a crystal, up to r²SCAN+rVV10, in VASP (84 atoms): 702 s on 16 vCPUs (AMD EPYC).", "single points on a crystal, up to PBE0, in VASP (84 atoms): 3,687 s on 32 vCPUs (Intel Xeon).", "rev-vdW-DF2 single point on a molecule in its crystal's shape, in VASP (21 atoms): 88 s on 16 vCPUs (AMD EPYC).", "a search of a molecule's shapes, with the learned potential OrbMol-v2 (21 atoms): 25 s on 8 vCPUs (AMD EPYC).", "rev-vdW-DF2 relaxation of a molecule in VASP, 2 runs (21 atoms): 362 to 530 s each on 16 vCPUs (AMD EPYC).", "single points on a molecule, up to r²SCAN+rVV10, in VASP (21 atoms): 241 s on 16 vCPUs (AMD EPYC).", "single points on a molecule, up to PBE0, in VASP (21 atoms): 182 s on 16 vCPUs (AMD EPYC)."]}